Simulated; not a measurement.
{"formula": "K2PdSe10", "space_group": "Pbam", "property": "relaxed structure and ground state", "method": {"name": "AM05", "program": "VASP 6.6.1", "in_general": "The crystal is relaxed with density functional theory in VASP, a plane-wave PAW code, using AM05, a GGA functional, with spin. DFT starts from a learned potential's guess (PET-MAD or PET-OMat) where that lies near the starting structure, and from the starting structure too where the guess goes far. A few collinear magnetic orders are tried wherever a moment survives, and the relaxation keeps the starting symmetry unless such an order lowers it. All this is at 0 K, for perfectly ordered crystals, without zero-point energy, spin–orbit coupling, a Hubbard U or long-range dispersion forces. VASP gives the energies, forces and stresses, and our own optimiser moves the atoms and the cell, with the stress corrected for the finite cutoff."}, "values": {"volume_Å3_per_atom": 30.43, "density_g_per_cm3": 4.09, "formation_energy_eV_per_atom": -0.395, "band_gap_eV": 0.84, "least_direct_gap_eV": 0.84, "magnetic_order": "none"}, "structure": {"cell": {"a": 8.461, "b": 16.605, "c": 11.264}, "sites": [["K", "4g", 0.2188, 0.117, 0], ["K", "4h", 0.2576, 0.3888, 0.5], ["Pd", "4e", 0, 0, 0.2512], ["Se", "4g", 0.1587, 0.409, 0], ["Se", "4h", 0.1781, 0.1726, 0.5], ["Se", "8i", 0.0266, 0.8549, 0.2334], ["Se", "8i", 0.164, 0.6475, 0.3304], ["Se", "8i", 0.2112, 0.3281, 0.1683], ["Se", "8i", 0.2144, 0.5134, 0.2673]], "relaxed_in": "AM05", "starting_structure": "a measured one from the Crystallography Open Database", "before_relaxation": {"space_group": "Pbam", "cell": {"a": 8.293, "b": 16.432, "c": 10.987}, "sites": [["K", "4g", 0.2224, 0.1256, 0], ["K", "4h", 0.2329, 0.3881, 0.5], ["Pd", "4e", 0, 0, 0.2515], ["Se", "4g", 0.1464, 0.4106, 0], ["Se", "4h", 0.1729, 0.1763, 0.5], ["Se", "8i", 0.0353, 0.8535, 0.2322], ["Se", "8i", 0.1555, 0.6524, 0.3329], ["Se", "8i", 0.1992, 0.3249, 0.1666], ["Se", "8i", 0.2083, 0.5175, 0.2692]]}}, "measured": ["The calculation began from the structure of COD 8107492 (Kim, Zeitschrift für Kristallographie - New Crystal Structures, 2023, doi:10.1515/ncrs-2023-0081)."], "notes_on_the_results": {"notes": ["Relaxed K₂PdSe₁₀: space group Pbam, 52 atoms in the primitive cell, 30.43 Å³ per atom, 4.09 g/cm³", "Neighbours: K1 has 10 Se at 3.38 to 3.99 Å and 2 Pd at 3.90 Å [5 more Se at 4.67 to 4.78 Å]. K2 has 10 Se at 3.36 to 4.09 Å and 2 Pd at 3.93 Å [2 more Se at 4.49 Å]. Pd has 4 Se at 2.43 Å [PdSe₄ square]. Se1, Se2, Se4 and Se5 have 2 Se at 2.37 to 2.38 Å (106 to 108° apart) and 2 K at 3.60 to 4.09 Å. Se3 and Se6 have 1 Se at 2.38 Å, 1 Pd at 2.43 Å (Se–Se–Pd 107°) and 2 K at 3.36 to 3.56 Å.", "DFT ends in this structure both from the starting structure and from a learned potential's guess.", "Formation energy: −0.395 eV per atom, from bcc K (space group Im-3m), fcc Pd (space group Fm-3m) and trigonal Se (space group P3_121).", "Magnetism: no moments survive from a start with parallel spins.", "Band gap (AM05): 0.84 eV, direct, at Γ."]}, "run_times": {"this_calculation": ["The learned potential PET-MAD, first guess at the structure, which DFT may not use (52 atoms): 24 s on 4 vCPUs (AMD EPYC).", "VASP, AM05 single point, 5 runs (52 atoms): from 5.8 min (4 k-points, spin-polarised, light settings) to 21 min (32 k-points) on 32 vCPUs, summing to 65 min.", "The learned potential PET-OMat, finite-difference Hessian to precondition DFT's relaxation, 2 runs (52 atoms): 19 to 20 s each on 4 vCPUs (AMD EPYC).", "VASP, AM05 relaxation, 2 runs (52 atoms): 46 min (4 k-points, 6 steps) and 52 min (8 k-points, 5 steps) on 32 vCPUs (AMD EPYC).", "VASP, AM05 single point with band energies (52 atoms, 18 k-points, bands at 40 k-points): 36 min on 32 vCPUs (AMD EPYC).", "Together these used 106 vCPU-hours."]}}